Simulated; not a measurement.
{"molecule": "MoCl(CO)5", "what": "The cross section and rate for the ionisation of pentacarbonylchloromolybdenum by electrons, with its polarisability, in the gas", "formula": "C5ClMoO5", "ligands": {"CO": "carbonyl"}, "about": "Each species is calculated as one molecule in vacuum, in its lowest form found. Molecules are chosen to fill series, and some have never been made.", "series": ["The ions of MoCl(CO)ₙ, in the gas"], "method": {"structure": "The lowest form found of the neutral, a doublet, from starts that the learned potential OrbMol-v2 proposed. It was relaxed in ωB97X-D3(BJ), in PySCF.", "cross_section": "The binary-encounter-Bethe (BEB) model of Kim and Rudd (Phys. Rev. A 50, 3954), a formula with no fitted constant, on the binding and kinetic energies of Hartree–Fock orbitals from PySCF 2.15.1. Those are in def2-TZVP. The level with the largest share (98%) of the orbital that ωB97X-D3(BJ)'s ion lacks is moved to ωB97M-V's vertical ionisation energy, as is any that lies above that, and the others keep Hartree–Fock's energies, which are often too deep. The rates depend strongly on those levels, so they're rougher than the peak. It's the total over all the ions that a collision gives, but leaves out excitation followed by autoionisation. Orbitals of like energies are listed together. Atoms beyond Ne have that basis uncontracted, and SBKJC core potentials, after Huo and Kim (Chem. Phys. Lett. 319, 576). Ionisation from those cores is left out.", "on_G₀W₀'s_levels": "The same sum, on ωB97X-D3(BJ)'s orbitals in that basis, with their binding energies from PySCF's G₀W₀ (density-fitted, by analytic continuation), and with no level moved. Each estimates a band of the photoelectron spectrum, without spin–orbit coupling, though beyond about 20 eV a real band often breaks up into satellites. Levels that DFT puts deeper than 40 eV only keep DFT's energies, and are marked so. A level's make-up is Löwdin's, in the free atoms' orbitals. Each spin has levels of its own, which only roughly stand for the ion's multiplets.", "dipole_and_polarisability": "ωB97M-V without its VV10 term, in PySCF, with all electrons in x2c-TZVPPall and diffuse functions. The polarisability is the electronic part alone, from the dipole in small static fields."}, "checks_against_measurements": ["On 1 measured peak cross section of a transition metal's compound, BEB on Hartree–Fock's levels is off by 0.30 Å² (2.0%), but that is too few to judge. BEB on G₀W₀'s levels is off by 9.7%.", "The rates, and the cross sections away from the peak, aren't checked.", "On 23 measured first photoelectron bands of transition metals' compounds (mostly closed shells), G₀W₀ is off by a mean of 0.25 eV (2.6%) and at most 0.7 eV, which passes the limit of 5% that was set beforehand. Their deeper levels aren't checked.", "On 16 measured polarisabilities (of hydrides, halides, three metallocenes and OsO4), ωB97M-V is off by a mean of 0.31 Å³ (3.6%), which passes the limit of 6% that was set beforehand, as do its trends. It had no case like this one, so this counts as unchecked."], "vertical_ionisation_energy_eV": {"ωB97M-V": 8.09, "PBE0-D3(BJ)": 8.25, "r²SCAN-D4": 8.28, "B2GP-PLYP-D3(BJ)": 8.29}, "Hartree–Fock_orbitals_[binding_eV,kinetic_eV,electrons]": [[8.6, 42.8, 1, "moved to the ionisation energy"], [9.4, 43.3, 2], [9.9, 41.1, 1], [10.1, 46.1, 1], [11.1, 23.2, 1], [11.8, 27.3, 2], [12.1, 26.0, 2], [12.3, 31.6, 1], [16.7, 50.3, 2], [17.1, 50.4, 2], [17.6, 51.0, 2], [18.1, 53.9, 9], [18.4, 50.6, 12], [18.6, 51.3, 1], [19.7, 47.9, 2], [22.6, 70.8, 8], [23.1, 62.2, 2], [27.6, 15.0, 2], [42.0, 78.1, 10], [50.2, 49.5, 3], [51.9, 49.2, 3], [82.2, 32.7, 2], [310.3, 436.2, 10], [562.9, 794.4, 10]], "BEB_cross_section_Å²": {"10 eV": 0.262, "12 eV": 0.989, "15 eV": 2.73, "20 eV": 5.71, "30 eV": 12.0, "50 eV": 17.8, "70 eV": 19.8, "100 eV": 20.0, "200 eV": 16.8, "500 eV": 10.4, "1000 eV": 6.42}, "its_peak": {"eV": 88, "Å²": 20.1}, "BEB_rate_coefficient_for_Maxwellian_electrons_m³_per_s": {"kT = 2 eV": {"value": 5.4e-16, "with_the_methods'_highest_and_lowest_ionisation_energies": [5.2e-16, 5.4e-16]}, "kT = 3 eV": {"value": 3.8e-15, "with_the_methods'_highest_and_lowest_ionisation_energies": [3.7e-15, 3.8e-15]}, "kT = 5 eV": {"value": 2.3e-14, "with_the_methods'_highest_and_lowest_ionisation_energies": [2.3e-14, 2.3e-14]}, "kT = 10 eV": {"value": 1.2e-13, "with_the_methods'_highest_and_lowest_ionisation_energies": [1.2e-13, 1.2e-13]}}, "on_G₀W₀'s_levels": {"G₀W₀_levels_[binding_eV,kinetic_eV,electrons,make-up]": [[8.0, 44.2, 1, "50% Mo 4d, 26% Cl 3p"], [8.3, 43.8, 1, "48% Mo 4d, 29% Cl 3p"], [8.6, 45.6, 2, "58% Mo 4d"], [9.0, 47.7, 1, "69% Mo 4d, 20% O 2p"], [10.3, 25.2, 1, "84% Cl 3p"], [10.8, 28.8, 2, "70% Cl 3p, 20% Mo 4d"], [11.0, 30.2, 1, "65% Cl 3p, 25% Mo 4d"], [11.3, 27.5, 2, "82% Cl 3p"], [14.4, 51.0, 2, "42% C 2s, 29% C 2p"], [14.7, 51.3, 2, "40% C 2s, 29% C 2p"], [15.5, 51.0, 2, "26% O 2p, 24% C 2s"], [16.2, 54.6, 8, "61% O 2p, 26% C 2p"], [16.6, 53.1, 11, "63% O 2p, 30% C 2p"], [16.8, 51.2, 5, "52% O 2p, 29% C 2p"], [19.4, 70.6, 8, "55% O 2p, 20% O 2s"], [19.8, 59.1, 2, "34% O 2p, 28% C 2s"], [23.1, 15.2, 2, "90% Cl 3s"], [35.5, 79.3, 10, "57% O 2s"], [45.7, 49.6, 6, "97% Mo 4p", "DFT's"], [72.7, 33.1, 2, "94% Mo 4s", "DFT's"], [283.7, 435.4, 10, "99% C 1s", "DFT's"], [526.1, 793.7, 10, "100% O 1s", "DFT's"]], "BEB_cross_section_Å²": {"10 eV": 0.599, "12 eV": 1.77, "15 eV": 3.82, "20 eV": 8.16, "30 eV": 15.6, "50 eV": 22.0, "70 eV": 23.9, "100 eV": 23.8, "200 eV": 19.7, "500 eV": 12.0, "1000 eV": 7.37}, "its_peak": {"eV": 82, "Å²": 24.1}, "BEB_rate_coefficient_for_Maxwellian_electrons_m³_per_s": {"kT = 2 eV": 8.8e-16, "kT = 3 eV": 5.8e-15, "kT = 5 eV": 3.3e-14, "kT = 10 eV": 1.6e-13}, "agreement": "Its first level, at 8.02 eV, is 1% below ωB97M-V's vertical ionisation energy. Its peak is 20% above that on Hartree–Fock's levels, and its rate at kT = 3 eV is 52% above theirs."}, "in_ωB97M-V": {"dipole_moment_D": 3.19, "mean_polarisability_Å³": 20.5}, "atoms_in_ωB97X-D3(BJ)_Å": "Mo 0.000 0.000 0.000; Cl 0.737 1.130 1.998; C 1.323 -1.549 0.449; O 2.061 -2.374 0.680; C -1.592 -0.775 1.100; O -2.470 -1.167 1.697; C -0.624 -0.956 -1.682; O -0.974 -1.492 -2.625; C -1.290 1.599 -0.360; O -2.009 2.455 -0.534; C 1.627 0.835 -1.002; O 2.527 1.270 -1.531", "run_times": ["ωB97X-D3(BJ) relaxations of a neutral species, with its vibrations, and its single points in four functionals and with spin–orbit coupling, and its ions at that structure, its Hartree–Fock orbitals and its dipole in small fields, in PySCF (12 atoms): 3,334 s on 16 vCPUs (AMD EPYC).", "ωB97X-D3(BJ) single points of a neutral and its cation, with the neutral's Hartree–Fock orbitals and G0W0 levels, in PySCF (12 atoms): 534 s on 16 vCPUs (AMD EPYC)."]}